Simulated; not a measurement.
{"formula": "Sc3InS6", "space_group": "R3", "property": "self-trapping of a carrier as a small polaron", "of": {"carrier": "electron"}, "method": {"name": "r²SCAN supercell at one k-point, searched from several distortions in PBEsol, with the carrier's self-interaction avoided by taking its energy from an orbital of the distorted, neutral cell and its forces from a run with a twentieth of it", "program": "VASP 6.6.1, with our DFT code for the permittivities", "known_error": "In 34 cases in oxides and halides, of which only three were free holes, it agreed with measurement on whether a carrier traps itself."}, "notes": ["A starting distortion around a single atom was calculated for Sc and In, and for no other element.", "Only a few of the crystal's bonds and sites were distorted, so a trap elsewhere isn't ruled out.", "The remaining notes are on the crystal's structure and ground state.", "The gap in r²SCAN is typically 20 to 30% too narrow, by our tests."], "values": {"trapping_energy_eV": 0.0}, "structure": {"cell": {"a": 6.495, "c": 17.626}, "sites": [["Sc", "3a", 0, 0, 0], ["Sc", "3a", 0, 0, 0.1958], ["Sc", "3a", 0, 0, 0.5049], ["In", "3a", 0, 0, 0.7017], ["S", "9b", 0.0015, 0.69, 0.5972], ["S", "9b", 0.0107, 0.3102, 0.0975]], "relaxed_in": "r²SCAN", "starting_structure": "a calculated one from the Alexandria database"}, "ground_state": {"method": "r²SCAN", "program": "our DFT code", "energy_above_hull_meV_per_atom": 45, "magnetic_order": "none"}, "notes_on_the_results": {"notes": ["The supercell has 50 atoms, and its images lie 9.5 Å apart. In that cell, at one mean-value k-point, away from Γ, VASP relaxed five starting distortions with PBEsol, in which none bound the electron, and then the likeliest of them with r²SCAN. In r²SCAN, at that k-point, the undistorted cell's lowest empty orbital is 64% on Sc, 21% on In and 15% on S, counting only what lies within spheres about the atoms, which would miss much of it if it is s-like.", "No self-trapped electron was found. From the likeliest starting structure it spread too far to count as localised in both functionals, even when the forces that it exerts on the atoms were artificially increased. So the trapping energy is given as 0. A large polaron, wider than the cell, isn't ruled out."]}, "run_times": {"this_property": ["Our DFT code, r²SCAN single point (10 atoms, 50 k-points): 7 s on 4 vCPUs (Intel Xeon 6975P-C).", "Our DFT code, r²SCAN DFPT Γ-point phonons, permittivity and Born charges with their ground state (10 atoms, 81 k-points, further k-points of its own for the field's response): 5 s on one H100 GPU."]}}